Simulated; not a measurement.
{"formula": "Ta2PtS7", "space_group": "C2/m", "property": "electric field gradients and quadrupole couplings", "method": {"name": "r²SCAN+rVV10", "program": "dft", "known_error": "In our tests on 74 crystals, 83 quadrupole couplings of various elements lay typically 10% from the measured ones, and within 25% four times in five, though small ones can be far off."}, "notes": ["The gradients are for atoms at rest. Vzz is the tensor's principal value of largest size. A coupling is the size of eQVzz/h, for the isotope's tabulated quadrupole moment Q (Stone, IAEA, INDC(NDS)-0833, 2021). A site's number counts its element's sites in the structure's order.", "Spin–orbit coupling is left out, which can move the gradients at and beside Pt and Ta. In our tests it moved some heavy elements' by next to nothing, and Bi's in Bi₂Se₃ by over half."], "caution": "Some of these results are doubtful; see the notes after them.", "structure": {"cell": {"a": 13.454, "b": 3.42, "c": 18.139, "beta": 109.27}, "sites": [["Pt", "4i", 0.1899, 0, 0.2128], ["Ta", "4i", 0.2654, 0, 0.9088], ["Ta", "4i", 0.3427, 0, 0.5989], ["S", "4i", 0.0297, 0, 0.4159], ["S", "4i", 0.0699, 0, 0.3004], ["S", "4i", 0.1425, 0, 0.9925], ["S", "4i", 0.2341, 0, 0.6961], ["S", "4i", 0.301, 0, 0.4493], ["S", "4i", 0.3514, 0, 0.167], ["S", "4i", 0.416, 0, 0.8682]], "relaxed_in": "r²SCAN+rVV10", "starting_structure": "a guess, made by putting other elements into another crystal's structure, and relaxing or resizing it with learned potentials"}, "values": {"sites": {"Pt": {"Vzz_1e21_V_per_m2": null}, "Ta1": {"Vzz_1e21_V_per_m2": -19.2, "asymmetry": 0.38, "isotope": "181Ta", "quadrupole_coupling_size_MHz": 1469, "highest_NQR_line_MHz": 310}, "Ta2": {"Vzz_1e21_V_per_m2": -5.47, "asymmetry": 0.43, "isotope": "181Ta", "quadrupole_coupling_size_MHz": 420, "highest_NQR_line_MHz": 88.2}, "S1": {"Vzz_1e21_V_per_m2": 8.53, "asymmetry": 0.2, "Vzz_axis": "along c", "isotope": "33S", "quadrupole_coupling_size_MHz": 14.3, "highest_NQR_line_MHz": 7.2}, "S2": {"Vzz_1e21_V_per_m2": 20.4, "asymmetry": 0.17, "Vzz_axis": "at 14° to its shortest bond (to S)", "isotope": "33S", "quadrupole_coupling_size_MHz": 34.2, "highest_NQR_line_MHz": 17.2}, "S3": {"Vzz_1e21_V_per_m2": -3.23, "asymmetry": 0.06, "Vzz_axis": "at 69° to its shortest bond (to Ta)", "isotope": "33S", "quadrupole_coupling_size_MHz": 5.42, "highest_NQR_line_MHz": 2.71}, "S4": {"Vzz_1e21_V_per_m2": -11.7, "asymmetry": 0.16, "Vzz_axis": "along a", "isotope": "33S", "quadrupole_coupling_size_MHz": 19.7, "highest_NQR_line_MHz": 9.87}, "S5": {"Vzz_1e21_V_per_m2": -4.28, "asymmetry": 0.49, "Vzz_axis": "at 58° to its shortest bond (to Ta)", "isotope": "33S", "quadrupole_coupling_size_MHz": 7.19, "highest_NQR_line_MHz": 3.74}, "S6": {"Vzz_1e21_V_per_m2": 7.48, "asymmetry": 0.15, "Vzz_axis": "at 86° to its shortest bond (to Ta)", "isotope": "33S", "quadrupole_coupling_size_MHz": 12.5, "highest_NQR_line_MHz": 6.3}, "S7": {"Vzz_1e21_V_per_m2": -9.71, "asymmetry": 0.25, "Vzz_axis": "towards a neighbouring Ta", "isotope": "33S", "quadrupole_coupling_size_MHz": 16.3, "highest_NQR_line_MHz": 8.23}}}, "ground_state": {"method": "r²SCAN+rVV10", "program": "dft", "energy_above_hull_meV_per_atom": 37, "magnetic_order": "none"}, "notes_on_the_results": {"notes": ["In 10²¹ V/m², Vzz comes out as +2.31 (asymmetry 0.56) at Pt. That isn't given as a value, since it's what is left of large parts that cancel, on which our codes have disagreed.", "By Löwdin's projections, S2's p orbital along the axis of Vzz holds 1.14 electrons, and the two across it 1.54 each on average; S4's p orbital along the axis of Vzz holds 1.64 electrons, and the two across it 1.37 each on average; S7's p orbital along the axis of Vzz holds 1.57 electrons, and the two across it 1.41 each on average. These counts move charge from anions to cations, so they compare only between sites with like neighbours, and to about 0.03 electron. In our tests such counts followed large changes of a gradient, but not always those of about 10%.", "At Ta1 and Ta2, a coarser mesh of k-points may change the gradient by up to a quarter, or by 0.04 × 10²¹ V/m² where it is small.", "The remaining notes are on the crystal's structure and ground state.", "The crystal's relaxation moved far from the starting structure.", "The ground state's bands, in r²SCAN+rVV10, touch or overlap only slightly, and that functional can close a real gap."]}, "run_times": {"this_property": ["r²SCAN+rVV10 single point with electric field gradients, 2 runs (20 atoms): 25 s (216 k-points) and 54 s (480 k-points) on 16 vCPUs (AMD EPYC).", "r²SCAN+rVV10 single point (20 atoms, 216 k-points): 29 s on 16 vCPUs (AMD EPYC).", "Together these used 29 vCPU-minutes."]}}